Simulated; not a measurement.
{"formula": "Te3Se4", "space_group": "C2/m", "property": "Seebeck coefficient against doping and temperature", "of": {"carriers": "electrons"}, "method": {"name": "Boltzmann equation at a constant relaxation time, on r²SCAN's bands with spin–orbit coupling and without rVV10", "program": "The DFT code and BoltzTraP2 26.3.1", "known_error": "In our tests on six undoped semimetals at 300 K, it had the wrong sign in four, and missed the measured coefficients by 9 to 177 μV/K. In later tests with the DFT code on ScAs and WSi₂, whose bands overlap by over 1 eV, it had the right signs, and missed their small coefficients by up to 7 μV/K. Our only test on a doped crystal whose bands overlap by over 0.1 eV in r²SCAN was Cu₃SbSe₄, which is really a semiconductor, and there it missed measured coefficients by up to 340 μV/K."}, "notes": ["Each mass is that of one parabolic band with as many electrons and the same conductivity or Seebeck coefficient. Those are of the electrons alone, and count the undoped crystal's own among them. The Seebeck mass is null where no such band was found.", "The values without an axis are for grains of all orientations side by side. In so low a symmetry the axes are the conductivity's principal ones, which are found anew at each doping and temperature.", "While one sign of carrier conducts, the coefficient depends on how the relaxation time changes with energy, and not on its length. The second set of values has scattering in proportion to the density of states, which in doped crystals missed measurements by more, nearly always falling short, and sometimes had the wrong sign. Among undoped semimetals it had the measured sign in CoSi, NbP, NbAs, TaAs and ScAs, but on r²SCAN's bands not in Fe₂VAl.", "Doping only moves the Fermi level in the static crystal's bands, which is crude at 10²¹ per cm³. Phonon drag and polarons are left out, and whether the crystal can be so doped or so heated isn't calculated."], "caution": "Some of these results are doubtful; see the notes after them.", "values": {"net_doping_per_cm3": [1e+18, 1e+19, 1e+20, 1e+21], "seebeck_coefficient_microvolt_per_K": {"300 K": [0, 1, 2, 11], "600 K": [4, 4, 5, 17], "900 K": [10, 10, 10, 19]}, "seebeck_coefficient_with_scattering_by_density_of_states_microvolt_per_K": {"300 K": [-7, -7, -6, 8], "600 K": [-4, -4, -3, 6], "900 K": [-4, -4, -3, 5]}, "seebeck_coefficient_by_axis_microvolt_per_K": {"best conducting": {"300 K": [-1, -1, 0, 9], "600 K": [1, 1, 2, 12], "900 K": [4, 4, 5, 12]}, "second": {"300 K": [6, 6, 6, 15], "600 K": [16, 16, 17, 25], "900 K": [30, 30, 30, 32]}, "third": {"300 K": [-6, -5, -4, 11], "600 K": [-11, -11, -9, 21], "900 K": [-12, -11, -9, 24]}}, "conductivity_over_relaxation_time_1e18_per_ohm_m_s": {"300 K": [86, 86, 86, 79], "600 K": [83, 83, 83, 76], "900 K": [80, 80, 80, 74]}, "conductivity_over_relaxation_time_by_axis_1e18_per_ohm_m_s": {"best conducting": {"300 K": [140, 140, 140, 130], "600 K": [130, 130, 130, 130], "900 K": [130, 130, 130, 120]}, "second": {"300 K": [78, 78, 78, 67], "600 K": [76, 76, 75, 65], "900 K": [73, 73, 72, 62]}, "third": {"300 K": [40, 40, 41, 39], "600 K": [39, 39, 39, 38], "900 K": [37, 37, 38, 36]}}, "undoped_seebeck_coefficient_microvolt_per_K": {"300 K": 0, "600 K": 4, "900 K": 10}, "undoped_seebeck_coefficient_with_scattering_by_density_of_states_microvolt_per_K": {"300 K": -7, "600 K": -4, "900 K": -4}, "undoped_seebeck_coefficient_by_axis_microvolt_per_K": {"best conducting": {"300 K": -1, "600 K": 1, "900 K": 4}, "second": {"300 K": 6, "600 K": 16, "900 K": 30}, "third": {"300 K": -6, "600 K": -11, "900 K": -12}}, "undoped_conductivity_over_relaxation_time_1e18_per_ohm_m_s": {"300 K": 86, "600 K": 83, "900 K": 80}, "undoped_conductivity_over_relaxation_time_by_axis_1e18_per_ohm_m_s": {"best conducting": {"300 K": 140, "600 K": 130, "900 K": 130}, "second": {"300 K": 78, "600 K": 76, "900 K": 73}, "third": {"300 K": 40, "600 K": 39, "900 K": 37}}, "undoped_carriers_of_each_sign_per_cm3": {"300 K": 1e+21, "600 K": 1.1e+21, "900 K": 1.1e+21}, "fermi_level_above_the_conduction_band_bottom_eV": {"300 K": [0.34, 0.34, 0.35, 0.45], "600 K": [0.34, 0.34, 0.35, 0.45], "900 K": [0.34, 0.35, 0.36, 0.45]}, "conductivity_mass_in_electron_masses": {"300 K": [0.69, 0.69, 0.71, 0.95], "600 K": [0.74, 0.74, 0.76, 0.98], "900 K": [0.81, 0.81, 0.83, 1.0]}, "seebeck_mass_in_electron_masses": {"300 K": [0.61, 0.61, 0.56, null], "600 K": [0.6, 0.6, 0.57, 0.27], "900 K": [0.58, 0.58, 0.56, 0.38]}, "overlap_of_these_bands_eV": 0.72}, "structure": {"cell": {"a": 14.016, "b": 3.779, "c": 8.933, "beta": 116.45}, "sites": [["Te", "2a", 0, 0, 0], ["Te", "4i", 0.2936, 0, 0.3259], ["Se", "4i", 0.1092, 0, 0.45], ["Se", "4i", 0.3418, 0, 0.9466]], "relaxed_in": "r²SCAN+rVV10", "starting_structure": "a calculated one from the Open Quantum Materials Database"}, "ground_state": {"method": "r²SCAN+rVV10", "program": "dft", "energy_above_hull_meV_per_atom": 127, "magnetic_order": "none"}, "notes_on_the_results": {"notes": ["The undoped crystal's own electrons and holes change the coefficient by 10 μV/K or more up to 10²¹ per cm³ at 300 K, up to 10²¹ at 600 K and up to 10²¹ at 900 K, and the second set's often at heavier doping and lower temperature too. Those values, of which some even have their sign reversed, hang on the overlap, and on giving electrons and holes the same relaxation time. r²SCAN can close a real gap. HSE06 gives these bands no gap.", "The bands have an overlap of 0.72 eV, against an overlap of 0.76 eV without spin–orbit coupling. A narrow gap or an overlap can change much with the method, and these results with it.", "Within 0.3 eV of their bottom, the conduction bands have minima at a point near k = (0, 0.43, 0) (2 valleys). Here k is in the reciprocal axes of the conventional cell. Valleys with a barrier of under 15 meV between them count as one.", "BoltzTraP2 interpolated the bands from 623 k-points that symmetry leaves distinct, and misses further points in and around the overlap by about 4 meV.", "If the real crystal has a gap, even HSE06 may leave it too narrow or closed, since the structure was relaxed without one, which can move the bonds that set it.", "The undoped values hang on the overlap, and the coefficient above all on the assumption that electrons and holes have the same relaxation time. At 600 and 900 K the two sets disagree even in its sign, so the bands alone don't settle it.", "No doping that was calculated gives the coefficient the carriers' own sign, so they have no power factor.", "The remaining notes are on the crystal's structure and ground state.", "The crystal's relaxation moved far from the starting structure."]}, "run_times": {"this_property": ["r²SCAN single point (7 atoms, 48 k-points): 9 s on 4 vCPUs (AMD EPYC).", "r²SCAN single point (7 atoms, 432 k-points): 11 s on 16 vCPUs (AMD EPYC).", "r²SCAN single point with band energies (7 atoms, 225 k-points, bands at 315 k-points): 16 s on 16 vCPUs (AMD EPYC).", "r²SCAN single point with band energies, 2 runs (7 atoms, 225 k-points): 19 s (bands at 30 k-points) and 20 s (bands at 24 k-points) on 4 vCPUs (AMD EPYC).", "r²SCAN+SOC single point with band energies, 4 runs (7 atoms, 240 k-points): from 19 s (bands at 41 k-points) to 74 s (bands at 264 k-points) on 16 vCPUs (AMD EPYC), summing to 3.0 min.", "BoltzTraP2, band interpolation and Boltzmann transport (7 atoms, 9 bands, 623 irreducible k-points): 30 s on 4 vCPUs (Intel Xeon).", "BoltzTraP2, band interpolation and search for valleys (7 atoms, 9 bands, 623 irreducible k-points): 24 s on 4 vCPUs (Intel Xeon).", "Together these used 61 vCPU-minutes."]}}